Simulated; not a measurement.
{"formula": "LaInGa", "space_group": "P3m1", "property": "orbital make-up of the electronic states", "method": {"name": "r²SCAN, with Löwdin's projections of the states", "program": "our DFT code", "known_error": "In our tests on 61 crystals, our DFT code and VASP agreed within 0.05 eV on a centre and 1 point on a share nine times in ten, but another choice of orbitals often changes a share by 10 to 60% of itself, and typically moves a centre by 0.1 eV, or by 0.3 for an early metal's d and 0.7 for a metal's p."}, "notes": ["Our DFT code projects the states on free atoms' orbitals, made orthogonal by Löwdin's method, and our own script averages over energy, so counts and shares are approximate.", "A shell's centre is the mean energy of the middle 80% of its filled states, over all its element's atoms, and its marks are the means around their 10% and 90% points. Its count includes its share of the bonds, so a formally empty shell has one too.", "Energies are from the Fermi level, and states are counted down to −12 eV, or −17 for La 5d, In 5s, In 5p, Ga 4s and Ga 4p. A shell may have gaps between its marks, so its centre is a mean and needn't be a level. Weight in a distant band can pull a mark far out, and the centre too.", "Densities of states are of both spins, and are converged to about 5%, except beside narrow peaks and in dips. Those at the Fermi level are averaged over about 0.1 eV, so beside a steep edge they take in its tail.", "The rest of the states lies in shells that aren't named, such as most elements' outer s, or in no orbital, as between the atoms. Most metals' empty p shells aren't projected on, so their neighbours' counts and shares take in part of that weight.", "The d shell of La is wide enough to take in part of the neighbours' states, so its weight in the filled states and at the Fermi level can be too high.", "The f shell of La is empty in the free atom, so its count is mixed in from other states, and its weight in the filled states and at the Fermi level depends much on the projection.", "These states are calculated without spin–orbit coupling, which would split In 5p."], "values": {"filled_shells": {"La 5d": {"electrons_per_atom": 2.0, "centre_eV": -1.68, "lower_mark_eV": -6.1, "upper_mark_eV": -0.3}, "La 4f": {"electrons_per_atom": 0.1, "centre_eV": -1.3, "lower_mark_eV": -4.2, "upper_mark_eV": -0.2}, "In 5s": {"electrons_per_atom": 1.0, "centre_eV": -5.98, "lower_mark_eV": -8.1, "upper_mark_eV": -3.0}, "In 5p": {"electrons_per_atom": 2.1, "centre_eV": -2.23, "lower_mark_eV": -6.6, "upper_mark_eV": -0.6}, "Ga 4s": {"electrons_per_atom": 1.1, "centre_eV": -6.46, "lower_mark_eV": -8.2, "upper_mark_eV": -3.1}, "Ga 4p": {"electrons_per_atom": 2.2, "centre_eV": -2.13, "lower_mark_eV": -5.9, "upper_mark_eV": -0.6}}, "states_at_the_fermi_level_per_eV_per_atom": 0.49, "mean_states_per_eV_per_atom_in_ranges_from_the_fermi_level": {"−1.5 to 0 eV": 0.75, "−0.3 to 0 eV": 0.45, "0 to 0.3 eV": 0.51, "0 to 1.5 eV": 0.47}, "shares_at_the_fermi_level_percent": {"La 5d": 62, "In 5p": 16, "Ga 4p": 14, "La 4f": 4, "Ga 4s": 1, "In 5s": 1, "the rest": 3}, "states_at_the_fermi_level_per_eV_per_atom_of_its_element": {"La 5d": 0.9, "La 4f": 0.064, "In 5s": 0.011, "In 5p": 0.23, "Ga 4s": 0.013, "Ga 4p": 0.21}}, "structure": {"cell": {"a": 4.539, "c": 4.531}, "sites": [["La", "1a", 0, 0, 0], ["In", "1b", "1/3", "2/3", 0.4775], ["Ga", "1c", "2/3", "1/3", 0.5699]], "relaxed_in": "r²SCAN", "starting_structure": "a calculated one from the Alexandria database"}, "ground_state": {"method": "r²SCAN", "program": "our DFT code", "energy_above_hull_meV_per_atom": 39, "magnetic_order": "none"}, "notes_on_the_results": {"notes": ["Within 1.5 eV of the Fermi level the density of states, per eV and atom and averaged over about 0.1 eV, is highest (1.36) at the upper end of that range. Within 1.5 eV of the Fermi level it is lowest (0.11) at +0.95 eV."]}, "run_times": {"this_property": ["Our DFT code, r²SCAN single point with density of states (3 atoms, 648 k-points, 4,335-point k-mesh for the density of states): 39 s on 4 vCPUs (AMD EPYC)."]}}